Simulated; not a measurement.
{"series": "Knocking the modifier's own atom off bare cubic TaN(100), along the normal (2 in the cell, or 2.6 per nm²)", "what_changes": "the modifier, and with it the site", "about": "These values are gathered from the members' own records, and the series may have further members that aren't given here. A pair of members is compared in the methods that have both. The methods disagree on it if two put it in opposite orders, each by more than any stated margin, and it's otherwise too close to tell if one is within that margin. Signs are counted likewise. A percentage is null where the mean size is within the margin. Agreement between methods doesn't show that they're right.", "quantities": [{"quantity": "the least kick that takes it off, in eV", "methods_and_checks": ["Molecular dynamics in r²SCAN in VASP, on few k-points, with each threshold found to within 3%. Where surfaces are compared, each has one site, chosen for its few bonds to the host, and beside a foreign atom if any is. It needn't be the easiest site. A group's atoms all get the same velocity, and the threshold for a recoil of just one of them could be quite different. A sample was searched again in other functionals. Three thresholds in r²SCAN were checked against electron-beam damage. A threshold's largest part is the energy to free an atom, which was checked by 24 elements' cohesive energies, without zero-point or spin–orbit terms. In r²SCAN those are a mean of 0.36 eV (6%) off, and the differences between elements 0.51 eV (25%), of which 94% have the right sign. The three thresholds meet the marks that were set beforehand, and those differences miss theirs, of 20%. Neither check has a surface of this sort, so it's unchecked."], "members": [{"member": "added Cl: Cl from atom 48, with 1 bond to Ta", "note": "Its own record lists doubts.", "r²SCAN": 4.5}, {"member": "added F: F from atom 64, with 1 bond to Ta", "note": "Its own record lists doubts.", "r²SCAN": 6.1}, {"member": "added O: O from atom 64, with 1 bond to Ta", "note": "Its own record lists doubts.", "r²SCAN": 8.97}]}, {"quantity": "the frozen removal energy, in eV", "methods_and_checks": ["In VASP, on few k-points. The energy to take the kicked atoms far away with every atom frozen, theirs and the slab's, as single points on the r²SCAN structure. The slab and the free atoms are each neutral, and each the lowest that a few starting spins led to. The other methods start from r²SCAN's electronic states, and only rVV10 has long-range dispersion. Nothing relaxes, so it's more than a desorption energy. It can't be measured."], "members": [{"member": "added Cl: Cl from atom 48, with 1 bond to Ta", "note": "Its own record lists doubts.", "r²SCAN": 4.61, "r²SCAN+rVV10": 4.74, "PBEsol": 4.64, "RPBE": 4.18}, {"member": "added F: F from atom 64, with 1 bond to Ta", "note": "Its own record lists doubts.", "r²SCAN": 6.15, "r²SCAN+rVV10": 6.2, "PBEsol": 6.33, "RPBE": 5.79}, {"member": "added O: O from atom 64, with 1 bond to Ta", "note": "Its own record lists doubts.", "r²SCAN": 8.63, "r²SCAN+rVV10": 8.68, "PBEsol": 9.12, "RPBE": 8.36}], "agreement": {"margin": 0.1, "all methods": {"on_each_member's_sign": {"agree": 3, "disagree": 0}, "on_each_pair's_order": {"agree": 3, "disagree": 0}}, "r²SCAN+rVV10 against r²SCAN": {"on_each_member's_sign": {"agree": 3, "disagree": 0}, "on_each_pair's_order": {"agree": 3, "disagree": 0}, "mean_difference": 0.0767, "mean_absolute_difference_as_percent_of_the_mean_size": 1.2, "mean_absolute_difference_in_changes_between_members_as_percent_of_their_mean_size": 2.0}, "PBEsol against r²SCAN": {"on_each_member's_sign": {"agree": 3, "disagree": 0}, "on_each_pair's_order": {"agree": 3, "disagree": 0}, "mean_difference": 0.233, "mean_absolute_difference_as_percent_of_the_mean_size": 3.6, "mean_absolute_difference_in_changes_between_members_as_percent_of_their_mean_size": 11.4}, "RPBE against r²SCAN": {"on_each_member's_sign": {"agree": 3, "disagree": 0}, "on_each_pair's_order": {"agree": 3, "disagree": 0}, "mean_difference": -0.353, "mean_absolute_difference_as_percent_of_the_mean_size": 5.5, "mean_absolute_difference_in_changes_between_members_as_percent_of_their_mean_size": 4.0}}}]}